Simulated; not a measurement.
{"formula": "MgNbFeIr", "space_group": "F-43m", "property": "magnetic ordering temperature, exchange couplings and magnons", "method": {"name": "r²SCAN linear response, with a classical Monte Carlo", "program": "The DFT code and UppASD 6.0.2"}, "notes": ["The spins are turned slightly, with all the electrons free to relax, and the energy is mapped on E = −Σ J e·e over pairs of unit vectors, so a positive J favours parallel spins.", "The response is on a k-mesh of 864 points, with 92 empty bands and a smearing of 0.1 eV.", "The Curie–Weiss temperature is much rougher than an ordering temperature, and can have the wrong sign where couplings compete.", "A coupling's neighbours are the number of such pairs that an atom of its first site has, on average.", "The values leave out spin–orbit coupling.", "The remaining notes are on the crystal's structure and ground state.", "r²SCAN puts the magnetic metals Cr, Fe and Co too low in energy beside many of their compounds, so one that has been made can seem unstable, most of all where that element is among its competing phases.", "r²SCAN can give a metal moments that are too large, or that the real one lacks, and can choose the wrong order."], "caution": "Some of these results are doubtful; see the notes after them.", "values": {"neel_temperature_K": 468, "mean_field_temperature_K": 654, "curie_weiss_temperature_K": -571, "model_keeps_the_order": true, "magnon_bandwidth_meV": 268, "fastest_magnon_speed_km_per_s": 91, "mean_spins_with_what_they_induce_μB": {"Fe": 1.93}, "chief_couplings": [{"pair": "Fe–Fe", "distance_Å": 4.4, "neighbours": 12, "spins": "67% opposed", "J_meV": -16.2}, {"pair": "Fe–Fe", "distance_Å": 6.23, "neighbours": 6, "spins": "parallel", "J_meV": 15.0}, {"pair": "Fe–Fe", "distance_Å": 7.63, "neighbours": 24, "spins": "67% opposed", "J_meV": -1.8}]}, "structure": {"cell": {"a": 6.227}, "sites": [["Mg", "4a", 0, 0, 0], ["Nb", "4b", 0.5, 0.5, 0.5], ["Fe", "4c", 0.25, 0.25, 0.25], ["Ir", "4d", 0.75, 0.75, 0.75]], "relaxed_in": "r²SCAN", "starting_structure": "a calculated one from the Alexandria database"}, "ground_state": {"method": "r²SCAN", "program": "dft", "energy_above_hull_meV_per_atom": 111, "magnetic_order": "antiferromagnetic"}, "notes_on_the_results": {"notes": ["In this calculation it is a metal. The moment on Ir (0.21 μB) counts as induced, and not as a spin.", "All of one atom's couplings add up to: Fe +167 meV. In such a sum each counts as positive where it favours this order. The model fades them out between 7 and 14 Å, and each sum is of the faded ones, though the chief couplings are given whole. Pairs that the crystal's symmetry relates have different couplings in this order, which no Heisenberg model on a rigid lattice would give. One cause may be that the order strains the cell, so that the pairs' lengths differ from those listed by up to 0.03 Å. The couplings are therefore averaged, and then add up to: Fe +169 meV. In the model, parallel spins lie 158 meV per spin above this order, with the structure held.", "This order isn't quite stable in the model, but cooling it in UppASD finds nothing that is lower by a thousandth of its energy. That is for the averaged couplings. With those that were calculated, a small turn lowers this order's energy.", "Couplings that oppose this order cancel 32% of those that favour it. The Monte Carlo's figure is sensitive to errors in that share.", "The magnons are from linear spin-wave theory without anisotropy. The higher magnons would be broadened by the electrons' spin flips.", "The remaining notes are on the crystal's structure and ground state.", "In its magnetic order, a distortion strains the crystal by up to 0.5%, which is averaged out in the structure that is given."]}, "run_times": {"this_property": ["r²SCAN single point (8 atoms, 108 k-points, spin-polarised, light settings): 7 s on 4 vCPUs (AMD EPYC).", "r²SCAN single point with exchange couplings (8 atoms, 864 k-points, spin-polarised): 7.0 min on 16 vCPUs (AMD EPYC).", "UppASD, classical Heisenberg Monte Carlo temperature scan with the model's ground state and spin waves (2 spins and 200 couplings per cell, supercells of some thousands of spins): 23 s on 16 vCPUs (AMD EPYC).", "Together these used 2.0 vCPU-hours."]}}